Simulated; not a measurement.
{"formula": "La4BiTe7", "space_group": "P-4m2", "property": "plasma frequency and Fermi velocity", "method": {"name": "r²SCAN+rVV10", "program": "The DFT code and BoltzTraP2 26.3.1", "known_error": "In our tests on 28 metals, its plasma frequencies missed the measured ones by 13% in the median and were mostly too high, most of all in the magnets Fe and FeSn, at 1.7 and 2.6 times the measured."}, "notes": ["BoltzTraP2 interpolated the bands from 2436 irreducible k-points. The sums over the Fermi surface are at 300 K, without spin–orbit coupling. The plasma frequency is Drude's, unscreened. All electrons are taken to have one mean free path λ, which isn't calculated. Correlations that make electrons heavier are left out."], "structure": {"cell": {"a": 4.528, "c": 18.718}, "sites": [["La", "2g", 0, 0.5, 0.1416], ["La", "2g", 0, 0.5, 0.6355], ["Bi", "1a", 0, 0, 0], ["Te", "1b", 0.5, 0.5, 0], ["Te", "1c", 0.5, 0.5, 0.5], ["Te", "1d", 0, 0, 0.5], ["Te", "2g", 0, 0.5, 0.3188], ["Te", "2g", 0, 0.5, 0.8133]], "relaxed_in": "r²SCAN+rVV10", "starting_structure": "a calculated one, made by putting other elements into a structure from the Materials Project or the Crystallography Open Database and relaxing it with the learned potential PET-OMat"}, "values": {"plasma_frequency_eV": 4.65, "rms_fermi_velocity_1e5_m_per_s": 12.4, "resistivity_times_mean_free_path_1e-16_ohm_m2": 29.3, "lowest_plasma_frequency_eV": 0.31, "highest_plasma_frequency_eV": 5.69, "resistivity_times_mean_free_path_along_best_axis_1e-16_ohm_m2": 19.7, "resistivity_times_mean_free_path_along_worst_axis_1e-16_ohm_m2": null}, "ground_state": {"method": "r²SCAN+rVV10", "program": "dft", "energy_above_hull_meV_per_atom": 11, "magnetic_order": "none"}, "notes_on_the_results": {"notes": ["The plasma frequency is 5.69 eV in the ab plane and 0.31 along c, with a root mean square of 4.65. On their own k-mesh, these sums have 0.17 states per eV and atom at the Fermi level.", "The resistivity times λ is 19.7 × 10⁻¹⁶ Ω m² in the ab plane and 1700 along c, with a harmonic mean of 29.3. A product of over 999 isn't given as a value, since it is only rough, and the k-mesh's noise can make it far too low."]}, "run_times": {"this_property": ["r²SCAN+rVV10 single point with band energies, 12 runs (12 atoms, 144 k-points): from 16 s (bands at 33 k-points) to 3.4 min (bands at 1,218 k-points) on 16 vCPUs, summing to 17 min.", "BoltzTraP2, band interpolation and Boltzmann transport, 6 runs (12 atoms, 4 bands): from 4 s (72 irreducible k-points) to 38 s (2,436 irreducible k-points) on 4 vCPUs (Intel Xeon), summing to 68 s.", "Together these used 4.5 vCPU-hours."]}}